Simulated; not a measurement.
{"title": "H₂O adding across the Hf–N back bond (to *NH) of (*N)₂(*NH)HfF, on β-Si₃N₄(0001) with 6.0 NH₂ and 6.0 NH per nm²", "sort": "addition across a back bond", "process": "chemical etching, by neutral molecules or atoms in a vacuum, with no ions, light or solvent", "equation": "(*N)₂(*NH)HfF + H₂O(g) → (*N)₂HfF(OH)···*NH₂", "notation": "A star marks an atom that is bound to the rest of the solid, a dot a dangling bond, and (g) one molecule or atom in the gas.", "surface": "β-Si₃N₄(0001) with 6.0 NH₂ and 6.0 NH per nm². Hf took the place of the reacting Si atom. On the reacting Hf atom, F took the place of NH₂. The reacting atom also has a dative bond to *NH, which the step's equation leaves out.", "molecules": ["H₂O, water"], "series": [{"series": "A molecule breaks one of a surface atom's bonds (the proton's relay: none; the surface: β-Si₃N₄(0001) with 6.0 NH₂ and 6.0 NH per nm²; the site: 1; the bond: to *NH (a back bond); the atom's end groups: F; the atom's bonds to the solid: 3; the reacting element: Hf)", "what_changes": "the etchant", "here": "H₂O"}, {"series": "A molecule breaks one of a surface atom's bonds (the etchant: H₂O; the proton's relay: none; the surface: β-Si₃N₄(0001) with 6.0 NH₂ and 6.0 NH per nm²; the site: 1; the bond: to *NH (a back bond); the atom's end groups: F; the atom's bonds to the solid: 3)", "what_changes": "the reacting element", "here": "Hf"}, {"series": "A molecule breaks one of a surface atom's bonds (the etchant: H₂O; the proton's relay: none; the surface: β-Si₃N₄(0001) with 6.0 NH₂ and 6.0 NH per nm²; the site: 1; the atom's end groups at first: F; the reacting element: Hf; the kind of bond: one to the solid; the earlier steps' gas: HF)", "what_changes": "the number of earlier steps on that atom", "here": "0, (*N)₂(*NH)HfF, bond to *NH (a back bond)"}], "method": {"slab": "The slab was cut from the bulk crystal, with five atomic planes. Its lowest layers are held at the bulk's places, and their cut bonds are capped with H. Its top was annealed with the learned potential PET-MAD-S 1.6, and r²SCAN+rVV10 then chose among several forms. For this record DFT relaxed all but the 60 held atoms of the slab's 157 (HfSi₄₄N₆₈H₄₃F), in a periodic cell of 13.16 by 13.16 Å at 120° (1.50 nm²) that is 25 Å high. The cell's sides and the held atoms' places were set beforehand, with our DFT code, another plane-wave PAW code.", "dft": "Plane-wave PAW DFT in VASP 6.6.1, with a cutoff of 500 eV, the Γ point alone, Gaussian smearing of 0.01 eV and a dipole correction. Each gas is one molecule in a box, at the same cutoff. The PAW datasets are VASP's F_GW_new, H_GW, Hf_sv_GW, N_GW_new, O_GW_new and Si, whose projectors are applied in real space on slabs. Structures were converged on r²SCAN+rVV10's own forces, to 0.03 eV/Å unless a doubt says otherwise, by our optimiser, in which a learned potential only chooses the next point. Each energy is then a single point from a fresh start, with its total moment held at a whole number. Where a closed shell on a slab had orbitals that polarise easily, or a narrow gap, a start with opposed moments was tried too, and a triplet if that won, if the gap was narrow or, in r²SCAN+rVV10, if one atom had filled and empty levels close together. A molecule with a small gap was tried at other total moments. Other methods began from r²SCAN+rVV10's moments, and on a slab kept an open shell's total. The lowest state is given, and that search can miss a lower one. The values in HSE06-D3(BJ), rev-vdW-DF2 and RPBE are such single points on r²SCAN+rVV10's structures, and not those methods' own minima or saddles. RPBE has no dispersion term, so can put a state that dispersion binds, as it does a large adsorbed molecule, far too high. Short launches in RPBE start each run, seed its spins, and print the charges of r²SCAN+rVV10's orbitals, which they then hold still. Their energies and forces, of which VASP can warn, aren't used. HSE06's exact exchange is on VASP's coarser grid (PRECFOCK = Fast), which by an estimate puts about 1% of such cases off by 0.02 to 0.05 eV, or over 10% of a small value.", "search": "Paths were searched with the potential PET-MAD (PET-MAD-S 1.6, learned from r²SCAN without spin), with D3(BJ) added. From 1 choice of reacting atoms it relaxed 154 poses with the bonds half made, tried to climb from 4 of them to saddles, and drove the bonds from 16 other starts, and found 19 paths, repeats included. 4 of the lowest paths were then tried in DFT. The record gives one that runs downhill from the gas if there is one, and otherwise the lowest, preferring those without side reactions. Each saddle has a negative curvature in DFT, and was followed down on both sides. A lower path, or another reaction altogether, may exist. Any barrier between the gas and the path's start wasn't searched for in DFT. Beside those counts, a second search from 23 new starts, with another learned potential, offered DFT one further path. The lowest product was also sought by a second search, from new starts.", "clusters": "A value “on a cluster” is the slab's in HSE06-D3(BJ), plus the named method's less HSE06-D3(BJ)'s on H20FHfN7OSi5, which is cut from each structure around the reacting atoms, with H on its 15 cut bonds. A gas is its own cluster. Those runs are PySCF's, all-electron and scalar-relativistic (X2C), with density fitting and no counterpoise correction. The functionals are in x2c-TZVPPall with added diffuse functions, and the VV10 and rVV10 terms are evaluated on densities that were converged without them. Whatever the cluster leaves out, such as most of a molecule's binding by dispersion, stays the hybrid's. As a test of the cut, the change from r²SCAN+rVV10 to HSE06-D3(BJ) in the barrier differs by 0.02 eV between cluster and slab, or 5% of that value. In six steps of deposition, ωB97M-V's values on a cluster lay a mean 0.07 eV (6%) from its values on the whole slab in our DFT code, mostly binding more, and 0.19 eV (25%) for one adsorption.", "zero_point_terms": "They are harmonic, from the vibrations of 12 atoms at and around the reacting bonds, with all the others held. DFT's are from central differences of 0.03 Å, which soften the turning of an X–H, so that a free H₂'s or HF's reads up to about 200i cm⁻¹. "}, "known_errors": ["Where 17 saddles from the same search were set against experiments, mostly for small molecules on silicon and metals, r²SCAN+rVV10's energy from the gas was off by 0.38 eV on average (70% of their mean size), and too low in 16. Against seven measured activation energies of eliminations from silanes, halodisilanes and germanes in the gas, r²SCAN+rVV10 with zero-point terms was off by 0.18 eV on average (8%), and missed our mark on the changes between like reactions (0.28 eV off, or about 100% of their mean size). On those molecules ωB97M-V (7%) and CCSD(T) (5%) met our marks. The highest step of one atom's removal didn't predict the measured activation energies of eight whole etches of Si and SiO₂, and missed our mark. Three of those, all by halogens or their atoms, had a stage for which no path to a stable product was found, and the other five were off by 0.8 eV on average (about 80%). These checks, and any counts of repeated searches, are from calculations in our DFT code, another code. The quickest 26 of 28 steps that were searched afresh in both codes had the same sort of outcome, though in one a search found only a part of the path. Their r²SCAN+rVV10 barriers and other energies differed by a mean 0.018 eV (under 2%), and by at most 0.05 eV but for two reaction energies (0.13 and 0.28 eV), whose searches probably found different products. The other 2 weren't compared.", "In a random 44 steps with a whole barrier, a harder search from another seed moved that by a mean 0.04 eV (3%), and lowered no highest saddle by over 0.05 eV, but in two it found only a barrier 0.3 or 0.5 eV (5 or 48%) higher. Of eight with a partial or stray path, it lowered one by 1.05 eV (75% of those barriers' mean). Of 11 with no barrier, it gave a saddle in one. ", "Energies are electronic ones, extrapolated to no smearing, with no zero-point, thermal or entropy terms and no spin–orbit coupling. They hold for this slab and coverage, and the slab's size wasn't varied for this case."], "doubts": ["The crystal's own narrow channels run straight through the slab, to its held back."], "reacting_bonds": {"mechanism_searched": "The reacting Hf atom gains OH, and its N gains H. The learned potential found no product in which those two stay apart, so they may keep a dative bond (···).", "site_and_mechanism": "directly", "bonds_to_form": ["Hf85–O158", "N99–H159"], "bonds_to_break": ["O158–H159"], "bonds_free_to_break_or_stay": ["Hf85–N99"]}, "outcome": "One saddle was found on the path.", "values": [{"quantity": "barrier", "definition": "The energy of the saddle less that of the path's start.", "eV": {"r²SCAN+rVV10": 0.47, "HSE06-D3(BJ)": 0.5, "rev-vdW-DF2": 0.47, "RPBE": 0.5, "ωB97M-V on a cluster": 0.59}, "agreement": "The slab's 3 methods with dispersion span 0.03 eV, or 6% of r²SCAN+rVV10's value.", "zero_point_term_to_add_eV": {"r²SCAN+rVV10": -0.1}}, {"quantity": "saddle's energy from the gas", "definition": "The energy of the saddle less that of the reactants apart. It's negative where the saddle lies below the gas's level.", "eV": {"r²SCAN+rVV10": -0.35, "HSE06-D3(BJ)": -0.17, "rev-vdW-DF2": -0.19, "RPBE": 0.49, "ωB97M-V on a cluster": -0.15}, "agreement": "The slab's 3 methods with dispersion agree on the sign, and span 0.18 eV, or 51% of r²SCAN+rVV10's value. RPBE, without dispersion, has the opposite sign to r²SCAN+rVV10.", "zero_point_term_to_add_eV": {"r²SCAN+rVV10": 0.04}}, {"quantity": "reverse barrier", "definition": "The energy of the saddle less that of the path's end.", "eV": {"r²SCAN+rVV10": 0.77, "HSE06-D3(BJ)": 0.77, "rev-vdW-DF2": 0.74, "RPBE": 0.82, "ωB97M-V on a cluster": 0.9}, "agreement": "The slab's 3 methods with dispersion span 0.03 eV, or 4% of r²SCAN+rVV10's value.", "zero_point_term_to_add_eV": {"r²SCAN+rVV10": -0.1}}, {"quantity": "adsorption energy", "definition": "The energy of the path's start less that of the reactants apart. It's negative where the gas binds, before it reacts. Only places near the reacting sites were searched.", "eV": {"r²SCAN+rVV10": -0.82, "HSE06-D3(BJ)": -0.67, "rev-vdW-DF2": -0.66, "RPBE": -0.01, "ωB97M-V on a cluster": -0.74}, "agreement": "The slab's 3 methods with dispersion agree on the sign, and span 0.16 eV, or 20% of r²SCAN+rVV10's value.", "zero_point_term_to_add_eV": {"r²SCAN+rVV10": 0.14}}, {"quantity": "reaction energy", "definition": "The energy of the path's end less that of the reactants apart. It's negative where the step releases energy. The product is the minimum in which this path ends, and may not be the lowest.", "eV": {"r²SCAN+rVV10": -1.11, "HSE06-D3(BJ)": -0.94, "rev-vdW-DF2": -0.93, "RPBE": -0.33, "ωB97M-V on a cluster": -1.05}, "agreement": "The slab's 3 methods with dispersion agree on the sign, and span 0.18 eV, or 16% of r²SCAN+rVV10's value. RPBE, without dispersion, has the same sign as r²SCAN+rVV10.", "zero_point_term_to_add_eV": {"r²SCAN+rVV10": 0.15}}], "rate_constants": {"about": "log₁₀ of rates in s⁻¹ over one saddle at one site, by harmonic transition-state theory. Each takes its method's energies, and r²SCAN+rVV10's quantum vibrations of the atoms that the zero-point terms cover, with those under 50 cm⁻¹ raised to that. The spread is that of the methods with dispersion. It isn't the whole error, since tunnelling, other paths, anharmonic motion and the other atoms' entropy are left out. None is given where a barrier is too low for the theory, or from a molecule that the method binds by under 3kT. They haven't been checked against measurements, and aren't rates of growth or etching.", "tables": [{"of": "From the gas over the saddle. It's for a free site and an ideal gas at 1 Torr, and holds while adsorbed molecules mostly desorb again. None is given where they would mostly fill the site.", "rates": [{"celsius": 25, "log10_per_second": {"r²SCAN+rVV10": null, "HSE06-D3(BJ)": 4.2, "rev-vdW-DF2": 4.6, "RPBE": -6.9, "ωB97M-V on a cluster": 3.9}}, {"celsius": 250, "log10_per_second": {"r²SCAN+rVV10": 4.7, "HSE06-D3(BJ)": 3.0, "rev-vdW-DF2": 3.2, "RPBE": -3.4, "ωB97M-V on a cluster": 2.8}, "spread_in_decades": 1.9}, {"celsius": 600, "log10_per_second": {"r²SCAN+rVV10": 3.5, "HSE06-D3(BJ)": 2.5, "rev-vdW-DF2": 2.6, "RPBE": -1.3, "ωB97M-V on a cluster": 2.4}, "spread_in_decades": 1.1}]}, {"of": "From the path's start over the saddle. The molecule can desorb instead, so this doesn't rank gases by how readily they react.", "rates": [{"celsius": 25, "log10_per_second": {"r²SCAN+rVV10": 6.4, "HSE06-D3(BJ)": 5.9, "rev-vdW-DF2": 6.5, "RPBE": null, "ωB97M-V on a cluster": 4.4}, "spread_in_decades": 2.1}, {"celsius": 250, "log10_per_second": {"r²SCAN+rVV10": 9.3, "HSE06-D3(BJ)": 9.0, "rev-vdW-DF2": 9.3, "RPBE": null, "ωB97M-V on a cluster": 8.1}, "spread_in_decades": 1.2}, {"celsius": 600, "log10_per_second": {"r²SCAN+rVV10": 10.9, "HSE06-D3(BJ)": 10.7, "rev-vdW-DF2": 10.9, "RPBE": null, "ωB97M-V on a cluster": 10.2}, "spread_in_decades": 0.7}]}, {"of": "Backwards from the path's end over the saddle.", "rates": [{"celsius": 25, "log10_per_second": {"r²SCAN+rVV10": 1.3, "HSE06-D3(BJ)": 1.2, "rev-vdW-DF2": 1.7, "RPBE": 0.4, "ωB97M-V on a cluster": -1.0}, "spread_in_decades": 2.7}, {"celsius": 250, "log10_per_second": {"r²SCAN+rVV10": 6.2, "HSE06-D3(BJ)": 6.2, "rev-vdW-DF2": 6.5, "RPBE": 5.7, "ωB97M-V on a cluster": 4.9}, "spread_in_decades": 1.6}, {"celsius": 600, "log10_per_second": {"r²SCAN+rVV10": 8.9, "HSE06-D3(BJ)": 8.8, "rev-vdW-DF2": 9.0, "RPBE": 8.5, "ωB97M-V on a cluster": 8.1}, "spread_in_decades": 0.9}]}]}, "notes": ["A separate search over sites and conformers found no product of this equation alone that lies more than 0.05 eV below this path's."], "states": {"about": "All of these are r²SCAN+rVV10's, unless a key names another method. An atom's number is its place in the cell, and a bonded neighbour is any atom within about 1.3 times the sum of the covalent radii, which at a saddle can be a mere contact. Energies count from the surface before the step, with any arriving gas far away. An imaginary wavenumber is from DFT's curvature along a direction that the optimiser's model gave, so its size is roughly a lower limit. Stiff vibrations are the harmonic ones above 1300 cm⁻¹, of the atoms around the reacting bonds alone. A slab's gap and edges are those of the whole thin slab at its k-points, surface states and underside included, so they aren't the material's own. Where a molecule has no bound empty level, its LUMO is a state of its box. The dipole is the whole cell's, and is positive where its positive end is on top. Bader's charges are from VASP's smooth valence density, in basins that critic2 found, and in tests lay up to 0.23 e from those of our DFT code (about 6% of Si's, and 10% of H's). ", "in_order": [{"state": "the surface before the step", "is": "a minimum", "lengths_Å": {"Hf85–N99": 2.04}, "stiff_vibrations_per_cm": [3357, 3414], "bonded_neighbours_Å": {"Hf85": "F157 1.96, N79 2.03, N99 2.04, N94 2.04, N100 2.61", "N99": "H132 1.02, Si72 1.72, Hf85 2.04"}, "bader_charges_e": {"Hf85": 2.47, "N99": -1.78}, "gap_eV": {"r²SCAN+rVV10": 3.85, "HSE06-D3(BJ)": 4.33}, "band_edges_from_the_vacuum_eV": {"r²SCAN+rVV10": {"highest_filled": -4.55, "lowest_empty": -0.7}, "HSE06-D3(BJ)": {"highest_filled": -5.16, "lowest_empty": -0.83}}, "dipole_e_Å": 0.5, "angles_deg": {"Hf85–N99–Si72": 133}}, {"state": "the arriving gas", "is": "a molecule of H₂O", "lengths_Å": {"O158–H159": 0.96}, "stiff_vibrations_per_cm": [1629, 3778, 3882], "bonded_neighbours_Å": {"O158": "H159 0.96, H160 0.96", "H159": "O158 0.96"}, "bader_charges_e": {"O158": -1.25, "H159": 0.62}, "homo_lumo_gap_eV": {"r²SCAN+rVV10": 7.19, "HSE06-D3(BJ)": 7.95}}, {"state": "the path's start", "is": "a minimum", "energy_eV": -0.82, "lengths_Å": {"Hf85–O158": 2.25, "N99–H159": 2.6, "O158–H159": 1.0, "Hf85–N99": 2.06}, "stiff_vibrations_per_cm": [1675, 2997, 3323, 3415, 3453], "bonded_neighbours_Å": {"Hf85": "F157 2.01, N79 2.04, N99 2.06, N94 2.10, N103 2.80, O158 2.25", "N99": "H132 1.02, Si72 1.69, Hf85 2.06", "O158": "H160 0.98, H159 1.00, Hf85 2.25", "H159": "O158 1.00"}, "bader_charges_e": {"Hf85": 2.52, "N99": -1.84, "O158": -1.36, "H159": 0.67, "sum over the atoms from the gas": -0.03}, "gap_eV": {"r²SCAN+rVV10": 3.79, "HSE06-D3(BJ)": 4.31}, "dipole_e_Å": 0.5}, {"state": "the saddle", "is": "a saddle", "energy_eV": -0.35, "lengths_Å": {"Hf85–O158": 2.23, "N99–H159": 1.44, "O158–H159": 1.1, "Hf85–N99": 2.2}, "angles_deg": {"H159–O158–Hf85": 74, "N99–Hf85–O158": 66, "O158–H159–N99": 143, "Hf85–N99–H159": 71}, "imaginary_wavenumber_per_cm": 439, "stiff_vibrations_per_cm": [1485, 1955, 3354, 3442, 3623], "bonded_neighbours_Å": {"Hf85": "F157 1.99, N79 2.05, N94 2.05, N99 2.20, N100 2.56, O158 2.23", "N99": "H132 1.02, Si72 1.71, Hf85 2.20", "O158": "H160 0.97, H159 1.10, Hf85 2.23", "H159": "O158 1.10"}, "bader_charges_e": {"Hf85": 2.52, "N99": -1.79, "O158": -1.32, "H159": 0.59, "sum over the atoms from the gas": -0.08}, "gap_eV": {"r²SCAN+rVV10": 3.87, "HSE06-D3(BJ)": 4.41}, "dipole_e_Å": 0.46}, {"state": "the path's end", "is": "a minimum", "energy_eV": -1.11, "lengths_Å": {"Hf85–O158": 2.06, "N99–H159": 1.02, "O158–H159": 2.11, "Hf85–N99": 2.28}, "stiff_vibrations_per_cm": [1620, 3208, 3353, 3453, 3792], "bonded_neighbours_Å": {"Hf85": "F157 2.00, O158 2.06, N94 2.09, N79 2.09, N99 2.28, N100 2.71, N103 2.80", "N99": "H159 1.02, H132 1.03, Si72 1.75, Hf85 2.28", "O158": "H160 0.96, Hf85 2.06", "H159": "N99 1.02"}, "bader_charges_e": {"Hf85": 2.54, "N99": -1.7, "O158": -1.29, "H159": 0.49, "sum over the atoms from the gas": -0.2}, "gap_eV": {"r²SCAN+rVV10": 3.9, "HSE06-D3(BJ)": 4.43}, "dipole_e_Å": 0.46}]}, "structures": {"about": "Positions in Å of the reacting groups and the atoms that hold them, with the vacuum along +z. The minima and saddles are r²SCAN+rVV10's. The slab is periodic in its plane, so two bonded atoms may be printed a cell apart.", "the path's start": "Si72 -1.16 2.44 11.58; N79 1.96 1.30 11.48; Hf85 1.63 1.78 13.43; N94 2.20 3.79 13.31; N99 -0.27 2.47 13.02; N100 4.55 2.44 12.92; N103 2.17 -0.93 12.97; H132 -0.51 3.30 13.57; F157 2.96 1.36 14.87; O158 0.45 0.59 14.93; H159 -0.55 0.62 14.82; H160 0.67 -0.36 15.01", "the saddle": "Si72 -1.14 2.41 11.59; N79 2.00 1.29 11.46; Hf85 1.93 1.87 13.42; N94 2.24 3.89 13.34; N99 -0.18 2.36 13.01; N100 4.37 2.39 12.89; N103 2.19 -0.97 12.96; H132 -0.50 3.11 13.63; F157 3.08 1.30 14.94; O158 0.47 0.80 14.73; H159 -0.13 1.25 13.92; H160 0.55 -0.16 14.67", "the path's end": "Si72 -1.19 2.43 11.53; N79 1.95 1.29 11.49; Hf85 1.85 1.79 13.52; N94 2.20 3.84 13.34; N99 -0.26 2.48 13.02; N100 4.42 2.40 12.90; N103 2.18 -0.94 12.98; H132 -0.35 3.41 13.44; F157 3.17 1.23 14.92; O158 0.58 1.06 14.97; H159 -0.83 1.95 13.68; H160 1.12 0.63 15.64"}, "run_times": ["search for the lowest product with the learned potential PET-MAD and D3(BJ), 3 runs (160 atoms): 490 to 503 s each on 16 vCPUs (AMD EPYC, Intel Xeon).", "search for the step's paths with the learned potential PET-MAD and D3(BJ) (160 atoms): 4,024 s on 16 vCPUs (AMD EPYC).", "starts for a second search with the learned potential PET-MAD and D3(BJ) (160 atoms): 483 s on 8 vCPUs (AMD EPYC).", "searches for saddles and their ends with a learned potential, and not DFT (160 atoms): 193 s on one shared H100.", "single points on a second search's paths with the learned potential PET-MAD and D3(BJ) (160 atoms): 97 s on 4 vCPUs (AMD EPYC).", "first guesses at the step's saddles with the learned potential PET-MAD and D3(BJ) (160 atoms): 547 s on 16 vCPUs (AMD EPYC).", "relaxations with a learned potential, and not DFT (160 atoms): 15 s on one shared H100.", "checks of the proposed structures with the learned potential PET-MAD and D3(BJ) (160 atoms): 37 s on 8 vCPUs (AMD EPYC).", "single points of a molecule or a capped cluster in HSE06-D3(BJ), ωB97M-V, r²SCAN+rVV10, in a triple-zeta basis, in PySCF, 4 runs (32 to 35 atoms): 479 to 814 s each on 16 vCPUs (AMD EPYC).", "single points of a molecule or a capped cluster in HSE06-D3(BJ), ωB97M-V, r²SCAN+rVV10, in a triple-zeta basis, in PySCF (3 atoms): 12 s on 8 vCPUs (AMD EPYC)."]}